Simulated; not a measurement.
{"formula": "BaCu2GeS4", "space_group": "P3_121", "property": "relaxed structure and ground state", "method": {"name": "r²SCAN-L", "program": "VASP 6.6.1", "in_general": "The crystal is relaxed with density functional theory in VASP, a plane-wave PAW code, using r²SCAN-L, a meta-GGA functional that takes the density's Laplacian in place of the orbitals' kinetic energy, with spin. DFT starts from a learned potential's guess (PET-MAD or PET-OMat) where that lies near the starting structure, and from the starting structure too where the guess goes far. A few collinear magnetic orders are tried wherever a moment survives, and the relaxation keeps the starting symmetry unless such an order lowers it. All this is at 0 K, for perfectly ordered crystals, without zero-point energy, spin–orbit coupling, a Hubbard U or long-range dispersion forces. VASP gives the energies, forces and stresses, and our own optimiser moves the atoms and the cell, with the stress corrected for the finite cutoff. With moments it converges badly in VASP at these settings. In our tests on 16 small magnets a tenth of its runs failed, and only four crystals had a result after four or more hours on 16 CPUs. Four elements that it doesn't take here converged in it to energies that seem too low by over 0.1 eV per atom, and a compound could do the same.", "caveats": ["In our tests this functional took one or more elements, which it isn't run on, to energies that seem too low by over 0.1 eV per atom. A compound could do the same."]}, "values": {"volume_Å3_per_atom": 21.69, "density_g_per_cm3": 4.45, "formation_energy_eV_per_atom": -0.929, "band_gap_eV": 1.22, "least_direct_gap_eV": 1.22, "magnetic_order": "none"}, "structure": {"cell": {"a": 6.234, "c": 15.466}, "sites": [["Ba", "3a", 0.432, 0, "1/3"], ["Cu", "6c", 0.0677, 0.4171, 0.4225], ["Ge", "3b", 0.2906, 0, "5/6"], ["S", "6c", 0.0455, 0.5313, 0.0524], ["S", "6c", 0.093, 0.7611, 0.4976]], "relaxed_in": "r²SCAN-L", "starting_structure": "a measured one from the Crystallography Open Database", "before_relaxation": {"space_group": "P3_1", "cell": {"a": 6.215, "c": 15.534}, "sites": [["Ba", "3a", 0, 0.4363, 0], ["Cu", "3a", 0.0746, 0.4109, 0.7561], ["Cu", "3a", 0.4083, 0.075, 0.9097], ["Ge", "3a", 0, 0.286, 0.4991], ["S", "3a", 0.0379, 0.5199, 0.3892], ["S", "3a", 0.0931, 0.7626, 0.8316], ["S", "3a", 0.3298, 0.2375, 0.5051], ["S", "3a", 0.5166, 0.037, 0.2816]]}}, "measured": ["Measured at an unlisted temperature, in space group P3_1: a = 6.215 Å and c = 15.534 Å (Zeitschrift für Naturforschung B 34, 386, 1979; COD 7221250). The relaxed volume is 0.2% larger. The relaxed crystal is more symmetric than the measured one: its cell's shape differs by strains of up to 0.5%, and its atoms are displaced by up to 0.09 Å."], "notes_on_the_results": {"notes": ["Relaxed BaCu₂GeS₄: space group P3_121, 24 atoms in the primitive cell, 21.69 Å³ per atom, 4.45 g/cm³", "The crystal began in space group P3_1 with 24 atoms in the primitive cell, and ended within 0.03 Å of this higher symmetry.", "Neighbours: Ba has 8 S at 3.16 to 3.25 Å. Cu has 4 S at 2.32 to 2.40 Å [CuS₄, with angles of 96 to 132°]. Ge has 4 S (2 at 2.24 and 2 at 2.25 Å) [GeS₄ tetrahedron, angles 105 to 116°]. S1 has 1 Ge at 2.24 Å, 2 Cu at 2.33 and 2.40 Å and 2 Ba at 3.20 and 3.25 Å. S2 has 1 Ge at 2.25 Å, 2 Cu at 2.32 and 2.37 Å and 2 Ba at 3.16 and 3.19 Å. The shortest Ba–Cu distance is 3.47 Å and Cu–Ge 3.67 Å.", "DFT ends in this structure both from the starting structure and from a learned potential's guess.", "Formation energy: −0.929 eV per atom, from bcc Ba (space group Im-3m), fcc Cu (space group Fm-3m), Ge (space group Fd-3m) and orthorhombic S₈ (space group Fddd).", "Magnetism: no moments survive from a start with parallel spins.", "Band gap (r²SCAN-L): 1.22 eV, direct, at Γ."], "on_the_method": {"caveats": ["It was published in P3₁, but has P3₁21 within 0.1 Å."]}}, "run_times": {"this_calculation": ["The learned potential PET-MAD, first guess at the structure, which DFT may not use (24 atoms): 11 s on 4 vCPUs (Intel Xeon).", "VASP, r²SCAN-L single point, 2 runs (24 atoms, 9 k-points, spin-polarised, light settings): 10 to 11 min each on 4 vCPUs (AMD EPYC).", "The learned potential PET-OMat, finite-difference Hessian to precondition DFT's relaxation, 3 runs (24 atoms): 9 to 13 s each on 4 vCPUs (AMD EPYC), summing to 31 s.", "VASP, r²SCAN-L relaxation, 3 runs (24 atoms): from 19 min (9 k-points, 6 steps) to 28 min (50 k-points, 3 steps) on 16 vCPUs (AMD EPYC), summing to 66 min.", "VASP, r²SCAN-L single point with band energies (24 atoms, 32 k-points, bands at 66 k-points): 25 min on 16 vCPUs (AMD EPYC).", "Together these used 26 vCPU-hours."]}}